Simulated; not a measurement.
{"formula": "BAs", "crystal": "BAs", "space_group": "F-43m", "property": "how much a point defect lowers the lattice thermal conductivity", "of": {"defect": "Ge on B's site", "site": "4a (0, 0, 0)", "charge": 1, "unpaired_electrons": 0, "guest's_distance_from_that_site_in_r²SCAN_Å": 0.0, "masses_amu": {"Ge": 72.6, "B": 10.8}, "1e20_per_cm3_as_percent_of_the_atoms": 0.14}, "series": ["Defects on B's site in BAs, at a charge of +1, as scatterers of heat", "Ge on B's site in BAs, at each charge, as a scatterer of heat", "Ge on B's site in different crystals, at a charge of +1, as a scatterer of heat"], "method": {"programs": "VASP 6.6.1 for the forces, phono3py 4.13 for three-phonon scattering and the Boltzmann equation, FourPhonon 1.3 for four-phonon scattering, and our own scripts for the sum over the three lowest branches, isotope scattering (by Tamura's formula), relaxations, force constants and T-matrix", "steps": ["The defect's spin and starting structure were taken from a separate search of ours in VASP, among several structures. By that search's energies in r²SCAN, set against HSE06's band edges, this is its stable charge for Fermi levels from 0 to 1.78 eV above the valence-band top, in a gap of 1.83 eV.", "It was relaxed in r²SCAN in supercells of 64 and 216 sites, and from r²SCAN's structure in HSE06 and in PBEsol in 64, each at that method's own lattice constants, in a uniform background charge. Since one k-point can distort a defect in the small supercell, r²SCAN relaxed it there with 4 symmetric ones, and the force that one alone then leaves was taken out of the other two methods' relaxations. Its distances and stretching constants are given for the large supercell in r²SCAN, and for the small one in the other two.", "In each of those, force constants were calculated for the guest and its first neighbours, and for any far-moved or spin-bearing atoms and their neighbours, by moves of ±0.02 Å, with symmetry used for equivalent atoms. In r²SCAN's small supercell that was done for the nearest 17 atoms, out to about the second neighbours, and every method takes the outer ones' part from there. HSE06 and PBEsol take the change from the small supercell to the large one from r²SCAN. Further out, to about 9 Å, the change in the force constants comes from the defect's strain and the pure crystal's third-order constants.", "Each phonon's rate of scattering is the T-matrix's, which holds to all orders for one defect in an endless crystal (after Mingo and others, 2010). It's averaged over the defect's orientations, multiplied by the concentration, and added to the phonon's other rates. A rate that is given for a frequency is a weighted mean over the phonons within about 12% of it, each scaled to it as the fourth power (or within about 20% and as the square, for the pure crystal's). So near a sharp resonance it can be far from the rate at that very frequency. Mass and bonds interfere, so their separate parts don't add up to the whole. A resonance here is a frequency at which one scattering channel's phase shift rises through an odd multiple of π/2, where that channel scatters as strongly as it can. It may be sharp or very broad, and is counted only if the shift goes on by at least 0.1π before it falls back. The shifts are found with the crystal's spectrum smoothed over about 0.2% of its highest frequency, so a resonance that needs a sharper feature of that spectrum, such as a flat band's edge, isn't counted. In 200 tests on coarser grids of frequencies and wavevectors, 96% gave the same result within 3%. In the others the lowest resonance moved by up to 60%, or was found on only one grid.", "The pure crystal was relaxed in each method, at 0 K and with no thermal expansion. HSE06's was relaxed in r²SCAN with the hybrid's change in the forces and stress added, as found in a supercell of 64 atoms.", "Its harmonic force constants come from moving each atom by ±0.02 Å, in r²SCAN in a supercell of 216 atoms. HSE06's and PBEsol's are those, plus the method's own difference from r²SCAN in 64 atoms. Each supercell has one k-point, away from Γ, and a cutoff of 420 eV. The dipoles' long-range part has VASP's Born charges in PBEsol, and the electronic permittivity in r²SCAN from our DFT code.", "Its third- and fourth-order constants were fitted to the forces in small, randomly shaken supercells, in r²SCAN and in PBEsol. HSE06 has no fit of its own. It takes r²SCAN's, with the third order multiplied by 1.04, the ratio of the two methods' cubic forces in one shaken supercell.", "The conductivity is the lattice's alone, with three-phonon, four-phonon and natural isotope scattering, and is a mean over directions unless one is named. Relaxation times were summed over a mesh of 29,791 wavevectors, except in the three lowest branches, which our own script summed over 6,000 distinct ones that crowd towards Γ. There the three- and four-phonon rates are interpolated, with the three-phonon ones near Γ calculated on meshes two and four times as fine. For longer waves than were calculated, both are taken to fall as the square of the frequency. What the full solution of the Boltzmann equation adds to the relaxation times' result was taken from a mesh of 9,261 wavevectors, and the tunnelling between branches was added."], "known_error": "This method missed our pass mark against measurements at 300 K. For 11 impurities that give few free carriers, r²SCAN's added thermal resistivity is typically off by a factor of 1.6, either way, where the mark was 1.5. The worst three are off by 2.5 to 3, and the conductivity itself typically by 22%. Of 21 pairs of their samples that differ clearly, 15 are in the right order. A twelfth impurity gave no result. It's much worse for dopants that give free carriers. For five in Si, 3C-SiC and GaN, the measured added resistivity is typically four times r²SCAN's, and can be far more, probably because the carriers' own scattering is left out. So these values aren't those of a crystal with that many free carriers. The change in the force constants is cut off beyond the nearest atoms, in every method alike. Against r²SCAN's own forces for a frozen sound wave, on ten dopants, that put the bonds' part of the scattering off by about 10% in the middle of the acoustic band, and by a typical factor of 1.5 (2.7 at worst) at the lowest frequencies tested, either way. Against published calculations of 12 defects, r²SCAN's added resistivity is within 40% for nine. For three shallow dopants it's about two to four times smaller than theirs, which we haven't explained."}, "results": {"r²SCAN": {"mean_conductivity_at_300_K_without_free_carriers_W_per_m_K": {"pure": 1450, "1e17 per cm³": 1420, "1e18 per cm³": 1230, "1e19 per cm³": 629, "1e20 per cm³": 185, "1e21 per cm³": 59.4}, "defects_per_cm3_that_lower_it_by": {"a tenth": 6.2e+17, "half": 7.3e+18}, "with_1e20_defects_per_cm3": {"fall_at_300_K_percent": 87, "added_thermal_resistivity_at_300_K_m_K_per_kW": 4.7, "conductivity_at_300_K_with_part_of_the_scattering_W_per_m_K": {"the change of mass alone": 223, "the change of the bonds alone": 285}, "other_conductivities_W_per_m_K": {"at 200 K": {"pure": 2620, "with_defects": 243}, "at 400 K": {"pure": 882, "with_defects": 156}, "at 600 K": {"pure": 435, "with_defects": 121}, "with boundaries that limit free paths to 20 nm, at 300 K": {"pure": 24.7, "with_defects": 19.5}, "with boundaries that limit free paths to 100 nm, at 300 K": {"pure": 111, "with_defects": 56.0}, "with boundaries that limit free paths to 1000 nm, at 300 K": {"pure": 617, "with_defects": 120}}, "below_which_half_of_the_heat_is_carried_by_relaxation_times_at_300_K": {"frequency_THz": {"pure": 5.7}, "free_path_nm": {"pure": 870}}, "mean_scattering_rates_of_phonons_at_300_K_per_ns": {"1.5 THz": {"by_the_defects": 0.23, "by_their_mass_alone": 0.18, "by_their_bonds_alone": 0.046, "in_the_pure_crystal": 3.8}, "2 THz": {"by_the_defects": 0.92, "by_their_mass_alone": 0.65, "by_their_bonds_alone": 0.16, "in_the_pure_crystal": 7.9}, "3 THz": {"by_the_defects": 14, "by_their_mass_alone": 5.7, "by_their_bonds_alone": 1.3, "in_the_pure_crystal": 8.1}, "4 THz": {"by_the_defects": 130, "by_their_mass_alone": 42, "by_their_bonds_alone": 14, "in_the_pure_crystal": 4.7}, "6 THz": {"by_the_defects": 48, "by_their_mass_alone": 24, "by_their_bonds_alone": 39, "in_the_pure_crystal": 3.8}, "8 THz": {"by_the_defects": 21, "by_their_mass_alone": 16, "by_their_bonds_alone": 15, "in_the_pure_crystal": 9.2}}}, "lowest_resonance": {"frequency_THz": 3.9}, "the_guest's_neighbours": [{"to": "4 As", "distance_Å": 2.32, "stretching_constant_eV_per_Å2": 12.2}], "B's_neighbours_in_the_pure_crystal": [{"to": "4 As", "distance_Å": 2.07, "stretching_constant_eV_per_Å2": 8.2}], "principal_stiffnesses_against_moving_that_atom_alone_eV_per_Å2": {"Ge": [19.7, 19.7, 19.7], "B in the pure crystal": [16.8, 16.8, 16.8]}}, "HSE06": {"mean_conductivity_at_300_K_without_free_carriers_W_per_m_K": {"pure": 1620, "1e17 per cm³": 1590, "1e18 per cm³": 1360, "1e19 per cm³": 672, "1e20 per cm³": 195, "1e21 per cm³": 61.9}, "defects_per_cm3_that_lower_it_by": {"a tenth": 5.7e+17, "half": 6.6e+18}, "with_1e20_defects_per_cm3": {"fall_at_300_K_percent": 88, "added_thermal_resistivity_at_300_K_m_K_per_kW": 4.5, "conductivity_at_300_K_with_part_of_the_scattering_W_per_m_K": {"the change of mass alone": 240, "the change of the bonds alone": 299}, "other_conductivities_W_per_m_K": {"at 200 K": {"pure": 2810, "with_defects": 256}, "at 400 K": {"pure": 1010, "with_defects": 164}, "at 600 K": {"pure": 505, "with_defects": 129}, "with boundaries that limit free paths to 20 nm, at 300 K": {"pure": 25.3, "with_defects": 20.0}, "with boundaries that limit free paths to 100 nm, at 300 K": {"pure": 114, "with_defects": 57.6}, "with boundaries that limit free paths to 1000 nm, at 300 K": {"pure": 657, "with_defects": 125}}, "below_which_half_of_the_heat_is_carried_by_relaxation_times_at_300_K": {"frequency_THz": {"pure": 5.8}, "free_path_nm": {"pure": 960}}, "mean_scattering_rates_of_phonons_at_300_K_per_ns": {"1.5 THz": {"by_the_defects": 0.23, "by_their_mass_alone": 0.17, "by_their_bonds_alone": 0.049, "in_the_pure_crystal": 3.2}, "2 THz": {"by_the_defects": 0.9, "by_their_mass_alone": 0.61, "by_their_bonds_alone": 0.17, "in_the_pure_crystal": 6.8}, "3 THz": {"by_the_defects": 13, "by_their_mass_alone": 5.3, "by_their_bonds_alone": 1.3, "in_the_pure_crystal": 7.6}, "4 THz": {"by_the_defects": 130, "by_their_mass_alone": 40, "by_their_bonds_alone": 14, "in_the_pure_crystal": 4.7}, "6 THz": {"by_the_defects": 51, "by_their_mass_alone": 25, "by_their_bonds_alone": 42, "in_the_pure_crystal": 3.5}, "8 THz": {"by_the_defects": 21, "by_their_mass_alone": 15, "by_their_bonds_alone": 14, "in_the_pure_crystal": 8.4}}}, "lowest_resonance": {"frequency_THz": 3.9}, "the_guest's_neighbours": [{"to": "4 As", "distance_Å": 2.31, "stretching_constant_eV_per_Å2": 13.2}], "B's_neighbours_in_the_pure_crystal": [{"to": "4 As", "distance_Å": 2.06, "stretching_constant_eV_per_Å2": 8.9}], "principal_stiffnesses_against_moving_that_atom_alone_eV_per_Å2": {"Ge": [20.3, 20.3, 20.3], "B in the pure crystal": [17.8, 17.8, 17.8]}}, "PBEsol": {"mean_conductivity_at_300_K_without_free_carriers_W_per_m_K": {"pure": 1250, "1e17 per cm³": 1230, "1e18 per cm³": 1090, "1e19 per cm³": 596, "1e20 per cm³": 186, "1e21 per cm³": 59.9}, "defects_per_cm3_that_lower_it_by": {"a tenth": 7.7e+17, "half": 8.9e+18}, "with_1e20_defects_per_cm3": {"fall_at_300_K_percent": 85, "added_thermal_resistivity_at_300_K_m_K_per_kW": 4.6, "conductivity_at_300_K_with_part_of_the_scattering_W_per_m_K": {"the change of mass alone": 228, "the change of the bonds alone": 271}, "other_conductivities_W_per_m_K": {"at 200 K": {"pure": 2250, "with_defects": 246}, "at 400 K": {"pure": 770, "with_defects": 155}, "at 600 K": {"pure": 382, "with_defects": 118}, "with boundaries that limit free paths to 20 nm, at 300 K": {"pure": 24.3, "with_defects": 19.2}, "with boundaries that limit free paths to 100 nm, at 300 K": {"pure": 108, "with_defects": 55.2}, "with boundaries that limit free paths to 1000 nm, at 300 K": {"pure": 569, "with_defects": 119}}, "below_which_half_of_the_heat_is_carried_by_relaxation_times_at_300_K": {"frequency_THz": {"pure": 5.4}, "free_path_nm": {"pure": 840}}, "mean_scattering_rates_of_phonons_at_300_K_per_ns": {"1.5 THz": {"by_the_defects": 0.28, "by_their_mass_alone": 0.2, "by_their_bonds_alone": 0.062, "in_the_pure_crystal": 3.5}, "2 THz": {"by_the_defects": 1.2, "by_their_mass_alone": 0.74, "by_their_bonds_alone": 0.23, "in_the_pure_crystal": 7.3}, "3 THz": {"by_the_defects": 29, "by_their_mass_alone": 7.2, "by_their_bonds_alone": 2.1, "in_the_pure_crystal": 6.9}, "4 THz": {"by_the_defects": 97, "by_their_mass_alone": 46, "by_their_bonds_alone": 31, "in_the_pure_crystal": 4.9}, "6 THz": {"by_the_defects": 41, "by_their_mass_alone": 19, "by_their_bonds_alone": 32, "in_the_pure_crystal": 4.0}, "8 THz": {"by_the_defects": 17, "by_their_mass_alone": 12, "by_their_bonds_alone": 13, "in_the_pure_crystal": 11}}}, "lowest_resonance": {"frequency_THz": 3.6}, "the_guest's_neighbours": [{"to": "4 As", "distance_Å": 2.32, "stretching_constant_eV_per_Å2": 12.2}], "B's_neighbours_in_the_pure_crystal": [{"to": "4 As", "distance_Å": 2.07, "stretching_constant_eV_per_Å2": 8.4}], "principal_stiffnesses_against_moving_that_atom_alone_eV_per_Å2": {"Ge": [18.6, 18.6, 18.6], "B in the pure crystal": [16.6, 16.6, 16.6]}}}, "agreement": "At 300 K, 1e20 of these defects per cm³ lower the mean conductivity by 87% in r²SCAN, 88% in HSE06 and 85% in PBEsol. So the methods agree closely on the added resistivity, whose largest value is 1.04 times the smallest. Beside that of the B that it replaces, the guest's mean stiffness is 17% higher in r²SCAN, 14% higher in HSE06 and 12% higher in PBEsol. In every method the changes of mass and of the bonds scatter about equally. The lowest resonance is at 3.9 THz in r²SCAN, 3.9 THz in HSE06 and 3.6 THz in PBEsol.", "structure": {"host": {"cell_in_Å": {"r²SCAN": {"a": 4.787}, "HSE06": {"a": 4.768}, "PBEsol": {"a": 4.778}}, "sites_in_r²SCAN": [["B", "4a", 0.0, 0.0, 0.0], ["As", "4c", 0.25, 0.25, 0.25]], "starting_structure": "a measured one from the Crystallography Open Database"}, "the_guest's_place_in_r²SCAN_as_fractions_of_the_cell": [0.0, 0.0, 0.0], "nearby_atoms_in_r²SCAN_in_Å_from_the_guest_with_x_along_a_and_y_in_the_plane_of_a_and_b": [["Ge", 0.0, 0.0, 0.0], ["As", 1.34, 1.34, 1.34], ["As", -1.34, -1.34, 1.34], ["As", -1.34, 1.34, -1.34], ["As", 1.34, -1.34, -1.34], ["B", 2.44, 2.44, -0.01], ["B", -2.44, -2.44, -0.01], ["B", -2.44, 0.0, -2.44], ["B", 0.01, 2.44, -2.44], ["B", 2.44, 0.0, 2.44], ["B", 0.01, -2.44, 2.44], ["B", 2.44, -2.44, 0.0], ["B", 0.0, -2.44, -2.44], ["B", 2.44, 0.01, -2.44], ["B", -2.44, 2.44, 0.0], ["B", -2.44, 0.01, 2.44], ["B", 0.0, 2.44, 2.44]]}, "notes": {"on all the methods": ["These values are for this defect alone, spread at random, with no clusters or precipitates. The higher concentrations may be far more than the crystal can dissolve.", "A charged defect comes with free carriers or with other defects that balance its charge, and their own scattering is left out, as is any heat that carriers conduct. For a shallow dopant, the free carriers can scatter more than the dopant does.", "Spin–orbit coupling is left out.", "In r²SCAN, the added resistivity at 1e20 per cm³ changes by 3.3% without the finest mesh of wavevectors, by relaxation times, and by 0.69% if the second neighbours' own force constants come from the strain alone.", "In the small supercell, one k-point leaves a force of up to 0.12 eV/Å in r²SCAN on the structure that was relaxed with several. So the defect feels its periodic images strongly there, and the other methods' differences from r²SCAN are less sure.", "The pure crystal's own force constants and scattering rates were calculated once beforehand, in 80 core-hours, which the runs below leave out.", "VASP prints its BRMIX warning once in a charged cell's first, rough run, since that starts from neutral atoms' density. That one is harmless."]}, "run_times": ["r²SCAN relaxation in VASP, 2 runs (64 to 216 atoms): 250 to 1,175 s each on 32 vCPUs (AMD EPYC).", "r²SCAN relaxation in VASP (64 atoms): 55 s on 16 vCPUs (AMD EPYC).", "r²SCAN force constants in VASP (64 atoms): 552 s on 16 vCPUs (AMD EPYC).", "the change in the force constants, and the supercell's stability, 4 runs: 2 s each on 4 vCPUs (AMD EPYC).", "r²SCAN force constants in VASP (216 atoms): 1,658 s on 32 vCPUs (AMD EPYC).", "the T-matrix, and the Boltzmann equation in phono3py, 3 runs: 273 to 297 s each on 16 vCPUs (Intel Xeon).", "the scattering's phase shifts, for any resonances, 3 runs: 85 to 97 s each on 16 vCPUs (AMD EPYC, Intel Xeon).", "HSE06 relaxation in VASP (64 atoms): 236 s on 16 vCPUs (AMD EPYC).", "HSE06 force constants in VASP (64 atoms): 1,115 s on 16 vCPUs (AMD EPYC).", "PBEsol relaxation in VASP (64 atoms): 45 s on 16 vCPUs (AMD EPYC).", "PBEsol force constants in VASP (64 atoms): 175 s on 16 vCPUs (AMD EPYC)."]}